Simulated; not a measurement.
{"material": "rutile TiO₂ with 2 In for Ti and 2 Sb for Ti in 8 formula units, in the lowest arrangement found, stress-free", "wanted": "its permittivity, soft modes and gap, as a capacitor's dielectric", "series": ["rutile TiO₂ with 2 M for Ti and 2 Sb for Ti in 8 formula units, in the lowest arrangement found, stress-free: M changes", "rutile TiO₂ with 2 In for Ti in 8 formula units, made neutral, in the lowest arrangement found, stress-free: what makes it neutral changes", "rutile TiO₂ with 2 In for Ti and 2 M for Ti in 8 formula units, in the lowest arrangement found, stress-free: M changes", "rutile TiO₂ with n times 1 In for Ti and 1 Sb for Ti, in the lowest arrangement found, stress-free: the share changes"], "method": "Plane-wave PAW DFT in VASP 6.6.1 (a patched build, r10), at 0 K and without spin, in a neutral periodic cell, Ti₄In₂Sb₂O₁₆. It has a cutoff of 600 eV, mostly the GW potentials, a correction for Pulay stress, and 16 k-points, moved a quarter of a step off Γ. The learned potential PET-MAD relaxed all 30 distinct arrangements of the added and missing atoms. It then searched for distortions from 204 shaken starts, and PBEsol relaxed its lowest 3 minima and went on from the lowest. The arrangements had two searches, of which the second and longer favoured symmetric ones, and replaced the first only if PBEsol put it 3 meV per formula unit lower. As the cell repeats, its added In and Sb atoms form an endless network of sites under 4.7 Å apart. Each functional relaxed the atoms and the lattice itself, and went on downhill wherever a vibration at Γ was unstable, alone or with a strain, whose stiffness was taken from the learned potential. So only distortions with this cell's period were tried. Force constants are by central differences: along all 69 directions in PBEsol, and along the soft and polar ones (14 in r²SCAN+rVV10 and 13 in the LDA) in the others, with PBEsol's between the rest. Optical permittivities and Born charges are by perturbation theory, which VASP doesn't have for meta-GGAs. So each permittivity that is labelled r²SCAN+rVV10 has that functional's structure and forces, but PBEsol's optical part and Born charges on that structure. For fields of 1 MV/cm, the atoms are relaxed at fixed strain under the field's forces on their zero-field Born charges, with the symmetry that the field leaves. Gaps are on a finer mesh through Γ. A hybrid's is for the r²SCAN+rVV10 structure, as PBEsol's gap there plus the hybrid's change from it on a coarse mesh. The dielectric-dependent hybrid is PBE0 with its share of exact exchange set to 1 over PBEsol's mean optical permittivity there.", "definitions": "Permittivities are relative and at fixed strain, for one domain with classical ions at 0 K, and have no part from moving walls, hopping defects or carriers. a, b and c are the conventional axes of the ideal rutile structure, as this cell deforms them. Where it shears them, values along a, b and c are along the three perpendicular directions that lie nearest to them. A mean is a third of the trace. A numerical range is for every force constant being 0.1 eV/Å² stiffer or softer, and a permittivity is given as over a value where a direction that carries a dipole is too flat to resolve. The permittivity between two fields is the change in electric displacement over the change in field, each applied to the relaxed cell. An axis's soft mode is the lowest transverse vibration that gives at least a tenth of the ions' permittivity along it, or else the one that gives most. Where several give about a tenth, a slight change in the forces can change which that is. A negative frequency is an imaginary one. A polar distortion is one that allows a polarisation which the ions on their ideal sites wouldn't, and may be only a dopant's off-centring. Shifts are from the nearest ideal sites, less the anions' mean shift. Their polarisation has no part from the electrons, and includes that of the atoms that move around a dopant or vacancy, which isn't ferroelectricity. Space groups hold within 0.012 Å, and coordinations are Hoppe's effective ones. A cell's framework is the bonds of the cations on Ti's sites, up to 1.3 times each one's mean length. The cell counts as its phase while it keeps most of the ideal framework's bonds, gains few others, and keeps roughly its shape, so it may be tilted, distorted, or rebuilt around a dopant.", "known_errors": ["Against measurements, where the first method is judged by marks that were set beforehand. In these checks alone, a cell with any polar distortion counts as having a 1/ε of 0, since none of the measured crystals is ferroelectric.", "1/ε of rutile, anatase, SnO₂ and GeO₂ at room temperature, in r²SCAN+rVV10, PBEsol and the LDA: 7 values are off by a mean 27%, 31% and 21%, or with signs −23%, −31% and −19% (mark 20%). That misses.", "1/ε of rutile, titanates and BaZrO₃ under 50 K, in r²SCAN+rVV10, PBEsol and the LDA: 6 values are off by a mean 32%, 49% and 31%, or with signs −27%, −49% and −2.7% (mark 20%). That misses.", "1/ε between undoped oxides or their axes, in r²SCAN+rVV10, PBEsol and the LDA: 20 changes are off by 23%, 24% and 26% of their mean size (mark 50%); the sign is right in 20, 20 and 20 of 20 (mark 80%). That passes. Scored again afterwards, with each polar cell's own permittivity: 20 changes are off by 24%, 26% and 26% of their mean size; the sign is right in 20, 19 and 20 of 20.", "1/ε with doping or alloying, in rutile, perovskites and MgO, where Al in rutile has only a sign, in r²SCAN+rVV10, PBEsol and the LDA: 7 changes are off by 132%, 122% and 136% of their mean size (mark 50%); the sign is right in 8, 5 and 7 of 10 (mark 80%). That misses. Scored again afterwards, with each polar cell's own permittivity: 7 changes are off by 62%, 72% and 63% of their mean size; the sign is right in 8, 6 and 7 of 10.", "SrTiO₃'s permittivity between ±1 MV/cm at room temperature, from a fit that is probably extrapolated, and which of two directions in rutile a field lowers more, in r²SCAN+rVV10, PBEsol and the LDA: 1 value is off by 39%, 54% and 17%, or with signs 39%, 54% and 17% (mark 30%); the sign is right in 1, 1 and 1 of 1 (mark 100%). That misses.", "Undoped oxides' soft modes at room temperature, in r²SCAN+rVV10, PBEsol and the LDA: 11 values are off by a mean 17%, 27% and 15%, or with signs −14%, −27% and −9% (mark 15%). That misses.", "Undoped oxides' lattice constants at room temperature, in r²SCAN+rVV10, PBEsol and the LDA: 12 values are off by a mean 0.2%, 0.3% and 1.2%, or with signs −0.2%, −0.3% and −1.2% (mark 0.5%). That passes.", "Undoped oxides' optical permittivity, which for the first method is PBEsol's on its structure, in r²SCAN+rVV10, PBEsol and the LDA: 7 values are off by a mean 15%, 16% and 15%, or with signs 15%, 16% and 15% (mark 10%). That misses.", "Undoped oxides' gaps, mostly optical ones, in HSE06, the dielectric-dependent hybrid, r²SCAN+rVV10, PBEsol and the LDA: 18 values are off by a mean 8%, 6%, 29%, 42% and 40%, or with signs −2.6%, 3.0%, −29%, −42% and −40% (mark 10%); 11 changes are off by 38%, 20%, 38%, 48% and 43% of their mean size (mark 50%); the sign is right in 10, 11, 10, 9 and 10 of 11 (mark 80%). That passes.", "Undoped rutile TiO₂ is much too soft here. Its permittivity in r²SCAN+rVV10 is about 270 along a and 440 along c, against a measured 90 and 167 at room temperature, and 115 and 251 at 4 K (Samara and Peercy). So it probably turns polar too readily with strain or dopants. In PBEsol even the stress-free crystal distorts, by its vibration at (½, ½, ¼), which the real one doesn't.", "A ferroelectric cell's permittivity is that of one frozen domain. So a dopant or strain that makes it more polar can lower it here, and yet raise it at room temperature, by bringing the Curie point nearer. No such permittivity has a check against measurements.", "A finer k-mesh moved a soft mode's force constant by up to 0.1 eV/Å² in rutile, anatase and SrTiO₃, which is about 3% of a permittivity of 100, and 30% of one of 1,000. Equivalent axes can differ by as much. Four cases were repeated whole on finer meshes, which moved their gaps by under 1%.", "In the first 63 repeats in Quantum ESPRESSO, with other potentials, PBEsol's 1/ε differed by a median 3%. Soft crystals differed more: KTaO₃'s permittivity was about 330 here and 2,500 there, and BaO's 109 and 75.", "A doped cell is one arrangement, and not an average over them. So the arrangement, and the cell's shape, can decide the sign of a change, and of a trend with the share.", "The learned potential slightly favours polar forms. Of the first 135 cells that were searched again from another seed, two ended lower, by 1 and 4 meV per formula unit. "], "doubts": ["Some of these results are doubtful; see the notes after them."], "principal_static_permittivities": {"PBEsol": [20.8, 26.9, 276]}, "optical_permittivity_along_a_b_c": {"PBEsol": [5.41, 5.41, 6.31]}, "along c (the most polarisable axis in PBEsol)": {"static_permittivity's_numerical_range": {"PBEsol": [210, 428]}, "permittivity_between_fields_of_±1_MV_per_cm": {"PBEsol": 266}, "polarisation_gained_in_each_field_uC_per_cm2": {"PBEsol": [38.38, 8.61]}, "energy_stored_in_each_field_J_per_cm3": {"PBEsol": [2.99, 2.94]}}, "its_share_of_the_ions'_permittivity": {"PBEsol": [0.28, 0.28, 0.78]}, "the_cell's_lowest_and_highest_optical_vibration_per_cm": {"PBEsol": [38, 769]}, "gap_eV": {"PBEsol": 1.8, "HSE06": 3.47, "dielectric-dependent hybrid": 3.45}, "dielectric-dependent_hybrid's_share_of_exact_exchange": 0.173, "space_group": {"r²SCAN+rVV10": "C2/m", "PBEsol": "Cm, with a polar distortion", "LDA": "Cmmm"}, "a_b_c_A": {"PBEsol": [4.69, 4.69, 3.088]}, "angles_deg": {"PBEsol": [90.1, 90.1, 89.4]}, "volume_per_formula_unit_A3": {"PBEsol": 33.97}, "polarisation_of_the_ions'_shifts_by_formal_charges_uC_per_cm2": {"PBEsol": 8.7}, "saddles_that_it_left": {"PBEsol": ["C2/m, with a vibration of 30i per cm, for a gain of 0.16 meV per formula unit"]}, "notes_on_the_results": {"doubts": ["In r²SCAN+rVV10, PBEsol and the LDA a vibration that carries a dipole is so soft that the static permittivity along c (the most polarisable axis in PBEsol) is uncertain by more than 20%.", "The functionals differ more than twofold on the static permittivity along c (the most polarisable axis in PBEsol).", "The cell has a polar distortion in PBEsol but not in r²SCAN+rVV10 and the LDA, so their static permittivities lie on opposite sides of a polar instability.", "In PBEsol a field of 1 MV/cm seems to switch the cell to another polarisation or form, which may even lie slightly lower, so the permittivity between the fields includes that jump, and may not be reversible.", "In PBEsol the cell is polar, so its permittivity may be a frozen ferroelectric's, and far from that at room temperature."]}, "run_times": ["a search with the learned potential PET-MAD, 3 runs (24 atoms): 70 to 125 s each on 16 vCPUs (AMD EPYC, Intel Xeon).", "a search with the learned potential PET-MAD, 3 runs (24 atoms): 97 to 160 s each on 32 vCPUs (AMD EPYC, Intel Xeon).", "PBEsol relaxation in VASP, 12 runs (24 atoms): 71 to 1,231 s each on 16 vCPUs (AMD EPYC, Intel Xeon).", "PBEsol forces on displaced atoms in VASP, 10 runs (24 atoms): 783 to 1,920 s each on 16 vCPUs (AMD EPYC, Intel Xeon).", "r²SCAN+rVV10 relaxation in VASP, 6 runs (24 atoms): 506 to 1,518 s each on 16 vCPUs (AMD EPYC, Intel Xeon).", "PBEsol permittivity and Born charges by perturbation theory in VASP, 3 runs (24 atoms): 1,411 to 2,472 s each on 16 vCPUs (AMD EPYC).", "r²SCAN+rVV10 forces on displaced atoms in VASP, 8 runs (24 atoms): 552 to 1,377 s each on 16 vCPUs (AMD EPYC, Intel Xeon).", "r²SCAN+rVV10 relaxation under constant forces in VASP, 3 runs (24 atoms): 1,088 to 1,880 s each on 16 vCPUs (AMD EPYC).", "r²SCAN+rVV10 levels on a fine mesh in VASP (24 atoms): 356 s on 16 vCPUs (AMD EPYC).", "PBEsol relaxation under constant forces in VASP, 3 runs (24 atoms): 416 to 1,256 s each on 16 vCPUs (AMD EPYC).", "PBEsol levels on a fine mesh in VASP, 4 runs (24 atoms): 252 to 386 s each on 16 vCPUs (AMD EPYC, Intel Xeon).", "LDA relaxation in VASP, 3 runs (24 atoms): 108 to 991 s each on 16 vCPUs (AMD EPYC).", "LDA forces on displaced atoms in VASP, 3 runs (24 atoms): 188 to 910 s each on 16 vCPUs (AMD EPYC, Intel Xeon).", "LDA permittivity and Born charges by perturbation theory in VASP (24 atoms): 1,865 s on 16 vCPUs (AMD EPYC).", "LDA relaxation under constant forces in VASP (24 atoms): 418 s on 16 vCPUs (AMD EPYC).", "LDA levels on a fine mesh in VASP (24 atoms): 224 s on 16 vCPUs (AMD EPYC).", "HSE06 single point in VASP, 3 runs (24 atoms): 737 to 953 s each on 32 vCPUs (AMD EPYC, Intel Xeon).", "dielectric-dependent hybrid single point in VASP (24 atoms): 457 s on 32 vCPUs (Intel Xeon)."]}